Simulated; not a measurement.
{"formula": "CdZr2TeO8", "space_group": "Cmmm", "property": "refractive index and optical absorption", "method": {"name": "r²SCAN by independent particles, moved to HSE06's gap, without excitons, local fields, phonons or spin–orbit coupling", "program": "dft", "known_error": "In our tests on 54 crystals with direct gaps over 1.2 eV, it missed the refractive index measured below the gap by 3% on average, while Abbe numbers were about a quarter too high, and absorption near the edge was often only half the measured."}, "notes": ["If p, d or f levels of Te form a band edge, spin–orbit coupling mixes them, which can brighten a weak or forbidden transition, though not one that parity forbids, and can shrink the spread between polarisations.", "The onsets share the error of HSE06's gap. In our tests on 31 oxides and halides of Zn, Cd, Ga, In, Ge, Sn or Sb, HSE06's gap was nearly always narrower than the measured one, by 0.55 eV on average.", "The remaining notes are on the crystal's structure and ground state.", "The gap in r²SCAN is typically 20 to 30% too narrow, by our tests."], "structure": {"cell": {"a": 6.771, "b": 6.816, "c": 6.59}, "sites": [["Cd", "2a", 0, 0, 0], ["Zr", "4l", 0, 0.5, 0.2441], ["Te", "2d", 0, 0, 0.5], ["O", "4i", 0, 0.3172, 0], ["O", "4j", 0, 0.2868, 0.5], ["O", "8o", 0.1952, 0, 0.2891]], "relaxed_in": "r²SCAN", "starting_structure": "a calculated one from the Alexandria database"}, "values": {"refractive_index_at_long_wavelengths": 2.0, "electronic_permittivity": 3.99, "refractive_index_at_589_nm": 2.04, "refractive_index_at_589_nm_by_polarisation": {"along a": 2.02, "along b": 1.99, "along c": 2.1}, "birefringence_at_long_wavelengths": 0.104, "birefringence_at_589_nm": 0.107, "abbe_number": 37, "onset_of_direct_absorption_at_1_per_μm_eV": 4.66, "onset_above_band_gap_eV": 0.86, "onset_of_direct_absorption_at_10_per_μm_eV": 5.07, "direct_absorption_at_589_nm_per_μm": 0, "efficiency_of_an_ideal_solar_cell_0.5_μm_thick_by_direct_absorption_percent": 0.0}, "ground_state": {"method": "r²SCAN", "program": "dft", "energy_above_hull_meV_per_atom": 32, "magnetic_order": "none"}, "notes_on_the_results": {"notes": ["Every transition is moved up by 1.11 eV, which makes the least direct gap 4.01 eV, as in HSE06. The band gap in HSE06 is 3.80 eV, and without phonons nothing is absorbed between the two.", "The transition across r²SCAN's least direct gap, at Γ, is forbidden or nearly so: its Kane energy 2|p|²/m is under 0.01 eV. The first transition at that point whose mean Kane energy is 1 eV or more lies 0.67 eV higher.", "Direct absorption that is under 1 per μm, but can still matter in a thick piece, begins at the least direct gap of 4.01 eV.", "Some polarisation reaches 1 per μm at 4.63 eV, and at 4.78 eV all of them do, a spread of 0.15 eV. By axis, it is first reached at 4.63 eV along a, 4.67 eV along b and 4.78 eV along c.", "Up to 11 eV, the mean ε₂, smoothed by 0.1 eV, has peaks of 1.1 at 5.3 eV, 6.8 at 7.2 eV and 5.4 at 10.1 eV."]}, "run_times": {"this_property": ["HSE06 single point with band energies (12 atoms, 64 k-points, bands at 2 k-points): 19 s on 16 vCPUs (Intel Xeon).", "r²SCAN single point with independent-particle optics (12 atoms, 96 k-points, 48-point k-mesh for the optics, 99 bands, k·p interpolation between the k-points): 57 s on 4 vCPUs (Intel Xeon).", "r²SCAN single point with independent-particle optics (12 atoms, 96 k-points, 1 k-point for the optics, 29 empty bands): 16 s on 4 vCPUs (Intel Xeon).", "Together these used 9.9 vCPU-minutes."]}}